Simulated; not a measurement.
{"material": "PtSTe on Mo₀.₇₅W₀.₂₅S₂", "family": "stacked monolayers of transition-metal dichalcogenides", "design": {"first": "Mo0.75W0.25S2", "second": "PtSTe"}, "what": "The band offsets of one monolayer on another. The barrier for an electron is the second sheet's conduction edge less the first's, and for a hole the first's valence edge less the second's. Where a sheet's two faces are of different elements, the one named last faces the other sheet. A polar sheet's free structure may be given either way up. No sheet's stability was tested. Structures are Cartesian, in Å.", "method": "Each free sheet is relaxed in r²SCAN+rVV10 within its structure type, after a rough relaxation in PBEsol. Its band edges against the vacuum are HSE06's, with r²SCAN's shift by spin–orbit coupling. A slightly strained common cell, relaxed in r²SCAN+rVV10, adds the dipole that joining makes. It stands for a twisted or incommensurate stack, on which the spacing and binding depend. The sheets' mixing of states and screening of each other are left out, as are excitons, and an alloy is one ordered cell. All is in VASP, without spin polarisation.", "check_against_measurements": {"summary": "Five measured barriers for electrons, all between dichalcogenides of Mo, W or Pt, were missed by 0.07 eV on average, and the difference between two that share a sheet by 0.13 eV, against 0.29 for predicting no change. Three are differences of excitons' energies that neglect their binding, so are probably too small (Baranowski 2017, Catanzaro 2023, Zhao 2024), one is converted from a valence offset (Li 2021, with Goryca 2019's gaps), and the only one from tunnelling spectra was missed by 0.26 eV (Zhang 2025). No polar sheet, no sheet of Zr, Hf or Pd, and no gap or binding energy was checked.", "properties": {"barrier for electrons": {"bar": "missed, with only five measured junctions and four independent changes, where it asks for six of each (their error in a change was 0.13 eV, against 0.29 for predicting none)", "least_change_taken_as_resolved": "0.3 eV"}}, "failed": {"barrier for holes": "an error in a change of 1.12 eV, against a bar of 0.35 and 1.07 for predicting no change, mostly through three doubtful measurements among nine"}}, "caution": "Some of these results are doubtful; see the notes after them.", "first": {"name": "Mo0.75W0.25S2", "formula": "Mo3WS8", "structure_type": "trigonal prisms, with the metals ordered in a 2×2 cell", "edges_against_the_facing_vacuum_eV": {"r2SCAN": {"valence": -6.063, "conduction": -4.268}, "HSE06": {"valence": -6.303, "conduction": -4.122}, "HSE06_with_spin_orbit_shift": {"valence": -6.196, "conduction": -4.132}}, "edges_in_this_cell's_zone": ["K", "K"], "gap_eV": 2.064, "least_direct_gap_eV": 2.064, "vacuum_rise_from_far_to_facing_side_eV": 0.0, "before_relaxing": {"symbols": ["S", "Mo", "S", "S", "Mo", "S", "S", "Mo", "S", "S", "W", "S"], "cell": [[6.3142, 0.0, 0.0], [-3.1571, 5.468258, 0.0], [0.0, 0.0, 17.153204]], "positions": [[-0.0, 1.822753, 7.0], [0.0, 0.0, 8.576602], [-0.0, 1.822753, 10.153204], [-1.57855, 4.556881, 7.0], [-1.57855, 2.734129, 8.576602], [-1.57855, 4.556881, 10.153204], [3.1571, 1.822753, 7.0], [3.1571, 0.0, 8.576602], [3.1571, 1.822753, 10.153204], [1.57855, 4.556881, 7.0], [1.57855, 2.734129, 8.576602], [1.57855, 4.556881, 10.153204]]}, "relaxed": {"symbols": ["S", "Mo", "S", "S", "Mo", "S", "S", "Mo", "S", "S", "W", "S"], "cell": [[6.349669, 0.0, 0.0], [-3.174834, 5.498974, 0.0], [0.0, 0.0, 17.115936]], "positions": [[0.002438, 1.834399, 7.001207], [-3.170105, 5.496244, 8.557968], [0.002438, 1.834399, 10.114729], [-1.587417, 4.582479, 7.0], [-1.587417, 2.754948, 8.557968], [-1.587417, 4.582479, 10.115936], [3.172396, 1.834399, 7.001207], [-0.00473, 5.496244, 8.557968], [3.172396, 1.834399, 10.114729], [1.587417, 4.579663, 7.001207], [1.587417, 2.749487, 8.557968], [1.587417, 4.579663, 10.114729]]}}, "second": {"name": "PtSTe", "formula": "PtTeS", "structure_type": "octahedra, like CdI₂", "edges_against_the_facing_vacuum_eV": {"r2SCAN": {"valence": -4.989, "conduction": -3.911}, "HSE06": {"valence": -5.158, "conduction": -3.717}, "HSE06_with_spin_orbit_shift": {"valence": -4.976, "conduction": -3.746}}, "edges_in_this_cell's_zone": ["Γ", "K"], "gap_eV": 1.23, "least_direct_gap_eV": 1.786, "vacuum_rise_from_far_to_facing_side_eV": -1.621, "before_relaxing": {"symbols": ["S", "Pt", "Te"], "cell": [[3.4463, 0.0, 0.0], [-1.72315, 2.984583, 0.0], [0.0, 0.0, 17.243592]], "positions": [[-0.0, 1.989722, 7.0], [0.0, 0.0, 8.359818], [1.72315, 0.994861, 10.243592]]}, "relaxed": {"symbols": ["S", "Pt", "Te"], "cell": [[3.755893, 0.0, 0.0], [-1.877947, 3.252699, 0.0], [0.0, 0.0, 16.6527]], "positions": [[-0.0, 2.168466, 7.0], [-0.0, 0.0, 8.208981], [1.877947, 1.084233, 9.6527]]}}, "alignment": "type II, with electrons in Mo₀.₇₅W₀.₂₅S₂ and holes in PtSTe, 0.97 eV apart", "barriers_from_first_into_second_eV": {"electron": 0.257, "hole": -1.092}, "stack": {"principal_strains": [[-0.0127, -0.0127], [0.0132, 0.0132]], "spacing_A": 3.643, "rigid_binding_meV_per_A2": 16.23, "rise_of_second_sheet_by_the_dipole_eV": -0.128, "before_relaxing": {"symbols": ["S", "Mo", "S", "S", "Mo", "S", "S", "Mo", "S", "S", "W", "S", "S", "Mo", "S", "S", "Mo", "S", "S", "Mo", "S", "S", "W", "S", "S", "Mo", "S", "S", "Mo", "S", "S", "Mo", "S", "S", "W", "S", "S", "Mo", "S", "S", "Mo", "S", "S", "Mo", "S", "S", "W", "S", "S", "Mo", "S", "S", "Mo", "S", "S", "Mo", "S", "S", "W", "S", "S", "Mo", "S", "S", "Mo", "S", "S", "Mo", "S", "S", "W", "S", "S", "Mo", "S", "S", "Mo", "S", "S", "Mo", "S", "S", "W", "S", "S", "Pt", "Te", "S", "Pt", "Te", "S", "Pt", "Te", "S", "Pt", "Te", "S", "Pt", "Te", "S", "Pt", "Te", "S", "Pt", "Te", "S", "Pt", "Te", "S", "Pt", "Te", "S", "Pt", "Te", "S", "Pt", "Te", "S", "Pt", "Te", "S", "Pt", "Te", "S", "Pt", "Te", "S", "Pt", "Te", "S", "Pt", "Te", "S", "Pt", "Te", "S", "Pt", "Te", "S", "Pt", "Te"], "cell": [[16.586982, 0.0, 0.0], [8.293493, 14.364748, 0.0], [0.0, 0.0, 23.260636]], "positions": [[15.40129, 10.941944, 7.001207], [20.136043, 10.259515, 8.557968], [15.40129, 10.941944, 10.114729], [18.364161, 9.918516, 7.0], [17.182906, 11.282512, 8.557968], [18.364161, 9.918516, 10.115936], [13.03536, 8.892989, 7.001207], [17.773534, 8.213523, 8.557968], [13.03536, 8.892989, 10.114729], [15.992772, 7.868511, 7.001207], [14.809807, 9.234481, 8.557968], [15.992772, 7.868511, 10.114729], [21.325212, 8.889837, 7.001207], [9.472983, 8.207408, 8.557968], [21.325212, 8.889837, 10.114729], [7.701101, 7.866409, 7.0], [6.519846, 9.230405, 8.557968], [7.701101, 7.866409, 10.115936], [18.959282, 6.840882, 7.001207], [7.110474, 6.161416, 8.557968], [18.959282, 6.840882, 10.114729], [5.329712, 5.816405, 7.001207], [4.146747, 7.182374, 8.557968], [5.329712, 5.816405, 10.114729], [10.662151, 6.83773, 7.001207], [15.396905, 6.155302, 8.557968], [10.662151, 6.83773, 10.114729], [13.625023, 5.814302, 7.0], [12.443768, 7.178298, 8.557968], [13.625023, 5.814302, 10.115936], [8.296222, 4.788775, 7.001207], [13.034396, 4.109309, 8.557968], [8.296222, 4.788775, 10.114729], [11.253634, 3.764298, 7.001207], [10.070669, 5.130268, 8.557968], [11.253634, 3.764298, 10.114729], [16.586073, 4.785623, 7.001207], [4.733844, 4.103195, 8.557968], [16.586073, 4.785623, 10.114729], [2.961962, 3.762196, 7.0], [18.36769, 5.126191, 8.557968], [2.961962, 3.762196, 10.115936], [14.220144, 2.736668, 7.001207], [2.371335, 2.057202, 8.557968], [14.220144, 2.736668, 10.114729], [17.177556, 1.712191, 7.001207], [15.994591, 3.078161, 8.557968], [17.177556, 1.712191, 10.114729], [5.923013, 2.733516, 7.001207], [10.657766, 2.051088, 8.557968], [5.923013, 2.733516, 10.114729], [8.885884, 1.710089, 7.0], [7.704629, 3.074084, 8.557968], [8.885884, 1.710089, 10.115936], [3.557083, 0.684561, 7.001207], [8.295257, 0.005095, 8.557968], [3.557083, 0.684561, 10.114729], [14.807988, 14.024832, 7.001207], [5.331531, 1.026054, 8.557968], [14.807988, 14.024832, 10.114729], [11.846935, 0.681409, 7.001207], [24.875181, 14.363729, 8.557968], [11.846935, 0.681409, 10.114729], [23.103299, 14.02273, 7.0], [13.628551, 1.021978, 8.557968], [23.103299, 14.02273, 10.115936], [17.774499, 12.997203, 7.001207], [22.512672, 12.317737, 8.557968], [17.774499, 12.997203, 10.114729], [20.73191, 11.972725, 7.001207], [19.548946, 13.338695, 8.557968], [20.73191, 11.972725, 10.114729], [9.477368, 12.994051, 7.001207], [14.212121, 12.311622, 8.557968], [9.477368, 12.994051, 10.114729], [12.440239, 11.970623, 7.0], [11.258984, 13.334619, 8.557968], [12.440239, 11.970623, 10.115936], [7.111438, 10.945096, 7.001207], [11.849612, 10.26563, 8.557968], [7.111438, 10.945096, 10.114729], [10.06885, 9.920618, 7.001207], [8.885885, 11.286588, 8.557968], [10.06885, 9.920618, 10.114729], [17.333483, 5.966302, 16.260636], [19.51598, 6.218315, 15.051655], [18.206482, 7.982408, 13.607936], [14.277986, 3.698184, 16.260636], [16.460483, 3.950197, 15.051655], [15.150985, 5.714289, 13.607936], [11.222489, 1.430066, 16.260636], [13.404986, 1.682079, 15.051655], [12.095488, 3.446171, 13.607936], [19.952481, 12.014617, 16.260636], [22.134979, 12.26663, 15.051655], [20.82548, 14.030723, 13.607936], [16.896984, 9.746499, 16.260636], [19.079481, 9.998512, 15.051655], [17.769983, 11.762605, 13.607936], [13.841487, 7.478381, 16.260636], [16.023984, 7.730394, 15.051655], [14.714486, 9.494486, 13.607936], [10.78599, 5.210263, 16.260636], [12.968487, 5.462276, 15.051655], [11.658989, 7.226368, 13.607936], [7.730492, 2.942145, 16.260636], [9.91299, 3.194158, 15.051655], [8.603492, 4.95825, 13.607936], [4.674995, 0.674027, 16.260636], [6.857493, 0.926039, 15.051655], [5.547995, 2.690132, 13.607936], [16.460485, 13.526696, 16.260636], [18.642982, 13.778709, 15.051655], [9.039991, 1.178053, 13.607936], [13.404988, 11.258578, 16.260636], [15.587485, 11.510591, 15.051655], [14.277987, 13.274683, 13.607936], [10.349491, 8.99046, 16.260636], [12.531988, 9.242473, 15.051655], [11.22249, 11.006565, 13.607936], [7.293993, 6.722342, 16.260636], [9.476491, 6.974354, 15.051655], [8.166993, 8.738447, 13.607936], [4.238496, 4.454224, 16.260636], [6.420994, 4.706236, 15.051655], [5.111496, 6.470329, 13.607936], [17.769982, 2.186105, 16.260636], [3.365497, 2.438118, 15.051655], [18.642981, 4.202211, 13.607936], [23.007978, 14.282736, 16.260636], [0.31, 0.17, 15.051655], [15.587484, 1.934093, 13.607936], [9.912992, 12.770657, 16.260636], [12.095489, 13.02267, 15.051655], [2.492498, 0.422014, 13.607936], [6.857495, 10.502539, 16.260636], [9.039992, 10.754551, 15.051655], [7.730494, 12.518644, 13.607936], [20.38898, 8.23442, 16.260636], [5.984495, 8.486433, 15.051655], [21.261979, 10.250526, 13.607936]]}, "relaxed": {"symbols": ["S", "Mo", "S", "S", "Mo", "S", "S", "Mo", "S", "S", "W", "S", "S", "Mo", "S", "S", "Mo", "S", "S", "Mo", "S", "S", "W", "S", "S", "Mo", "S", "S", "Mo", "S", "S", "Mo", "S", "S", "W", "S", "S", "Mo", "S", "S", "Mo", "S", "S", "Mo", "S", "S", "W", "S", "S", "Mo", "S", "S", "Mo", "S", "S", "Mo", "S", "S", "W", "S", "S", "Mo", "S", "S", "Mo", "S", "S", "Mo", "S", "S", "W", "S", "S", "Mo", "S", "S", "Mo", "S", "S", "Mo", "S", "S", "W", "S", "S", "Pt", "Te", "S", "Pt", "Te", "S", "Pt", "Te", "S", "Pt", "Te", "S", "Pt", "Te", "S", "Pt", "Te", "S", "Pt", "Te", "S", "Pt", "Te", "S", "Pt", "Te", "S", "Pt", "Te", "S", "Pt", "Te", "S", "Pt", "Te", "S", "Pt", "Te", "S", "Pt", "Te", "S", "Pt", "Te", "S", "Pt", "Te", "S", "Pt", "Te", "S", "Pt", "Te", "S", "Pt", "Te"], "cell": [[16.586982, 0.0, 0.0], [8.293493, 14.364748, 0.0], [0.0, 0.0, 23.406226]], "positions": [[15.40324, 10.938217, 7.026358], [20.136017, 10.259519, 8.595935], [15.403045, 10.94728, 10.170515], [18.361145, 9.91795, 7.026571], [17.183673, 11.285416, 8.597147], [18.365234, 9.921034, 10.173158], [13.033202, 8.89432, 7.028122], [17.775258, 8.211738, 8.600721], [13.02776, 8.893288, 10.172357], [15.995087, 7.868847, 7.031178], [14.808799, 9.234686, 8.602104], [15.996179, 7.866874, 10.175707], [21.32081, 8.891858, 7.019916], [9.471849, 8.207443, 8.586408], [21.32555, 8.882828, 10.161602], [7.702741, 7.871929, 7.010946], [6.517996, 9.22813, 8.588781], [7.698677, 7.857705, 10.152935], [18.954469, 6.838769, 7.02261], [7.110037, 6.160007, 8.572712], [18.965612, 6.83161, 10.164831], [5.327022, 5.819104, 7.006412], [4.14715, 7.179095, 8.586478], [5.335864, 5.806812, 10.145189], [10.666935, 6.842286, 7.015317], [15.397148, 6.155516, 8.600957], [10.654009, 6.833351, 10.156053], [13.627209, 5.820044, 7.023927], [12.440667, 7.180101, 8.595028], [13.618034, 5.815363, 10.169546], [8.297446, 4.792262, 7.0], [13.031215, 4.111137, 8.590205], [8.290009, 4.785169, 10.138918], [11.258187, 3.763571, 7.010341], [10.068525, 5.129672, 8.576363], [11.244464, 3.762889, 10.150464], [16.582664, 4.786943, 7.02596], [4.734859, 4.101422, 8.572806], [16.589037, 4.782279, 10.168557], [2.956068, 3.758769, 7.012369], [18.368148, 5.122023, 8.59186], [2.971573, 3.755249, 10.155067], [14.217841, 2.73895, 7.022075], [2.372161, 2.054114, 8.586363], [14.211632, 2.739296, 10.164838], [17.173112, 1.709038, 7.022102], [15.992183, 3.076928, 8.595653], [17.181277, 1.7107, 10.165027], [5.919171, 2.733109, 7.000497], [10.656825, 2.052586, 8.577371], [5.928606, 2.737135, 10.137234], [8.887458, 1.707477, 7.001837], [7.703838, 3.075779, 8.565463], [8.880803, 1.717802, 10.142738], [3.555783, 0.681952, 7.014002], [8.297194, 0.007579, 8.578463], [3.567939, 0.689089, 10.15464], [14.811655, 14.017095, 7.011408], [5.335634, 1.025633, 8.576059], [14.816571, 14.032017, 10.151716], [11.853403, 0.682111, 7.015721], [24.876043, 14.363624, 8.596424], [11.843728, 0.691627, 10.156845], [23.106141, 14.02009, 7.023234], [13.628741, 1.023436, 8.592295], [23.102921, 14.022618, 10.168473], [17.777211, 12.994584, 7.018165], [22.512739, 12.315861, 8.595831], [17.773413, 13.01015, 10.15936], [20.734177, 11.970181, 7.023052], [19.550751, 13.342205, 8.589755], [20.731049, 11.975369, 10.165758], [9.477841, 12.998083, 7.023877], [14.2153, 12.312551, 8.591627], [9.481527, 12.998188, 10.167212], [12.440829, 11.969242, 7.021548], [11.261233, 13.336947, 8.591728], [12.444025, 11.976635, 10.166473], [7.110269, 10.943974, 7.022943], [11.847572, 10.267373, 8.597669], [7.108836, 10.93814, 10.165135], [10.069147, 9.924504, 7.022461], [8.885265, 11.288671, 8.59495], [10.062945, 9.917543, 10.164882], [17.331305, 5.966849, 16.406226], [19.512502, 6.220431, 15.214886], [18.203667, 7.984417, 13.799273], [14.276213, 3.695409, 16.401127], [16.457624, 3.950481, 15.214168], [15.151289, 5.715586, 13.798822], [11.223686, 1.426259, 16.401783], [13.405946, 1.680561, 15.212798], [12.100663, 3.444448, 13.804743], [19.95397, 12.012918, 16.402175], [22.137074, 12.26696, 15.212646], [20.828035, 14.026359, 13.800788], [16.897198, 9.743126, 16.400146], [19.079423, 9.997126, 15.213634], [17.77042, 11.756602, 13.800196], [13.841831, 7.479392, 16.402175], [16.023648, 7.729358, 15.213101], [14.715602, 9.491042, 13.796795], [10.787462, 5.209407, 16.40155], [12.969762, 5.462411, 15.213943], [11.664854, 7.228391, 13.802615], [7.730177, 2.942593, 16.402289], [9.915313, 3.192839, 15.215161], [8.607076, 4.960928, 13.811837], [4.672219, 0.674018, 16.403097], [6.855966, 0.922437, 15.21582], [5.542957, 2.689499, 13.812209], [16.459496, 13.521769, 16.400981], [18.644719, 13.775242, 15.213181], [9.040826, 1.17167, 13.80927], [13.406081, 11.2577, 16.401949], [15.587997, 11.505521, 15.212025], [14.275641, 13.267978, 13.804043], [10.352445, 8.994808, 16.401413], [12.533945, 9.243852, 15.211745], [11.22439, 11.007021, 13.798182], [7.295803, 6.725214, 16.402336], [9.478431, 6.978155, 15.215333], [8.170523, 8.74407, 13.80319], [4.23577, 4.456907, 16.400294], [6.41959, 4.709234, 15.21575], [5.107817, 6.477453, 13.807379], [17.765244, 2.186363, 16.40461], [3.360904, 2.438675, 15.215511], [18.635837, 4.205678, 13.804073], [23.007256, 14.28121, 16.403653], [0.307931, 0.169621, 15.212703], [15.587017, 1.934014, 13.799955], [9.914204, 12.77197, 16.40099], [12.095136, 13.021197, 15.212978], [2.487409, 0.421345, 13.803974], [6.862032, 10.50454, 16.40153], [9.042339, 10.757377, 15.210965], [7.731095, 12.519826, 13.79821], [20.390715, 8.234969, 16.404215], [5.984926, 8.489913, 15.213638], [21.261502, 10.253283, 13.801501]]}}, "notes_on_the_results": {"warnings": ["One barrier is too near zero for this method to settle the type of alignment."]}, "run_times": ["r²SCAN+rVV10 relaxation of a free sheet in VASP, on 5×5 k-points (12 atoms): 1,232 s on 16 vCPUs (AMD EPYC).", "r²SCAN and HSE06 bands of a free sheet in VASP, on 6×6 k-points (12 atoms): 206 s on 60 vCPUs (Intel Xeon).", "r²SCAN bands of a free sheet with spin–orbit coupling in VASP, on 6×6 k-points (12 atoms): 203 s on 60 vCPUs (Intel Xeon).", "r²SCAN+rVV10 relaxation of a free sheet in VASP, on 8×8 k-points (3 atoms): 341 s on 16 vCPUs (Intel Xeon).", "r²SCAN and HSE06 bands of a free sheet in VASP, on 12×12 k-points (3 atoms): 122 s on 16 vCPUs (AMD EPYC).", "r²SCAN bands of a free sheet with spin–orbit coupling in VASP, on 24×24 k-points (3 atoms): 206 s on 16 vCPUs (Intel Xeon).", "r²SCAN+rVV10 search for the stack's spacing in VASP, on 2×2 k-points (141 atoms): 5,694 s on 60 vCPUs (Intel Xeon).", "r²SCAN+rVV10 relaxation of the stack in VASP, on 2×2 k-points, 2 runs (141 atoms): 4,588 to 6,213 s each on 60 vCPUs (AMD EPYC).", "r²SCAN+rVV10 energy and dipole of the stack in VASP, on 2×2 k-points (141 atoms): 3,972 s on 60 vCPUs (AMD EPYC).", "r²SCAN+rVV10 energy and dipole of the stack's lower sheet in VASP, on 2×2 k-points (84 atoms): 1,612 s on 60 vCPUs (AMD EPYC).", "r²SCAN+rVV10 energy and dipole of the stack's upper sheet in VASP, on 2×2 k-points (57 atoms): 4,568 s on 60 vCPUs (AMD EPYC)."]}